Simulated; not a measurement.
{"formula": "BaAgGa11", "space_group": "C2/m", "property": "orbital make-up of the electronic states", "method": {"name": "r²SCAN, with Löwdin's projections of the states", "program": "our DFT code", "known_error": "In our tests on 61 crystals, our DFT code and VASP agreed within 0.05 eV on a centre and 1 point on a share nine times in ten, but another choice of orbitals often changes a share by 10 to 60% of itself, and typically moves a centre by 0.1 eV, or by 0.3 for an early metal's d and 0.7 for a metal's p."}, "notes": ["Our DFT code projects the states on free atoms' orbitals, made orthogonal by Löwdin's method, and our own script averages over energy, so counts and shares are approximate.", "A shell's centre is the mean energy of the middle 80% of its filled states, over all its element's atoms, and its marks are the means around their 10% and 90% points. Its count includes its share of the bonds, so a formally empty shell has one too.", "Energies are from the Fermi level, and states are counted down to −12 eV, or −17 for Ba 5p, Ga 4s and Ga 4p. A shell may have gaps between its marks, so its centre is a mean and needn't be a level. Weight in a distant band can pull a mark far out, and the centre too.", "Densities of states are of both spins, and are converged to about 5%, except beside narrow peaks and in dips. Those at the Fermi level are averaged over about 0.1 eV, so beside a steep edge they take in its tail.", "The rest of the states lies in shells that aren't named, such as most elements' outer s, or in no orbital, as between the atoms. Most metals' empty p shells aren't projected on, so their neighbours' counts and shares take in part of that weight.", "The empty d shell of Ba is projected on for the shares, and not for the counts.", "The d shell of Ba is wide enough to take in part of the neighbours' states, so its weight at the Fermi level can be too high.", "These states are calculated without spin–orbit coupling, which would split Ba 5p."], "structure": {"cell": {"a": 5.301, "b": 12.711, "c": 8.118, "beta": 109.39}, "sites": [["Ba", "2a", 0, 0, 0], ["Ag", "2d", 0, 0.5, 0.5], ["Ga", "2c", 0, 0, 0.5], ["Ga", "4e", 0.25, 0.25, 0], ["Ga", "8j", 0.1263, 0.3839, 0.2422], ["Ga", "8j", 0.1864, 0.179, 0.3654]], "relaxed_in": "r²SCAN", "starting_structure": "a calculated one from the Alexandria database"}, "values": {"filled_shells": {"Ba 5p": {"electrons_per_atom": 5.9, "centre_eV": -13.81, "lower_mark_eV": -13.9, "upper_mark_eV": -12.7}, "Ag 4d": {"electrons_per_atom": 9.7, "centre_eV": -5.85, "lower_mark_eV": -6.8, "upper_mark_eV": -4.3}, "Ga 4s": {"electrons_per_atom": 1.2, "centre_eV": -5.57, "lower_mark_eV": -9.9, "upper_mark_eV": -1.3}, "Ga 4p": {"electrons_per_atom": 2.0, "centre_eV": -3.99, "lower_mark_eV": -9.1, "upper_mark_eV": -0.7}}, "states_at_the_fermi_level_per_eV_per_atom": 0.34, "mean_states_per_eV_per_atom_in_ranges_from_the_fermi_level": {"−1.5 to 0 eV": 0.36, "−0.3 to 0 eV": 0.32, "0 to 0.3 eV": 0.38, "0 to 1.5 eV": 0.38}, "shares_at_the_fermi_level_percent": {"Ga 4p": 62, "Ga 4s": 25, "Ba 5d": 7, "Ag 4d": 2, "the rest": 4}, "states_at_the_fermi_level_per_eV_per_atom_of_its_element": {"Ba 5d": 0.3, "Ag 4d": 0.066, "Ga 4s": 0.099, "Ga 4p": 0.25}}, "ground_state": {"method": "r²SCAN", "program": "our DFT code", "energy_above_hull_meV_per_atom": 128, "magnetic_order": "none"}, "notes_on_the_results": {"notes": ["Within 1.5 eV of the Fermi level the density of states, per eV and atom and averaged over about 0.1 eV, is highest (0.45) at the upper end of that range. Within 1.5 eV of the Fermi level it is lowest (0.31) at −0.15 eV."]}, "run_times": {"this_property": ["Our DFT code, r²SCAN single point with density of states, 2 runs (13 atoms, 320 k-points, 1,764-point k-mesh for the density of states): 73 s to 2.4 min each on 16 vCPUs.", "Of these, the runs added for the analysis of the shells (methods run: r²SCAN) used 19 vCPU-minutes.", "Of these, the runs added for the analysis of the Fermi level (methods run: r²SCAN) used 38 vCPU-minutes.", "A calculation may also rest on runs that weren't added for it."]}}